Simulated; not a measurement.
{"material": "amorphous SiO₂/largely crystalline HfO₂ with an oxide layer of 50% Tc and 50% Y, at 3.6×10¹⁴ cations/cm²", "family": "thinner and thicker dipole layers between amorphous silica and largely crystalline hafnia", "design": {"dopant": "Tc", "codopant": "Y", "share": 50, "cations": 4}, "added_cations_1e14_per_cm2": {"Tc": 1.81, "Y": 1.81}, "method": "Learned potentials made this structure. NEP89 quenched the two films, and PET-MAD relaxed them, and then, with every mass set to 25 u, melted the middle of the stack at 5000 K, held it at 3200 K for 4.5 ps, cooled it to 1400 K in 9 ps and then to 100 K, and relaxed it. r²SCAN at 500 eV (PAW, Γ point, dipole correction) then relaxed it for up to 12 steps, towards 0.12 eV/Å. Atoms tagged 0 stayed where the potentials put them, and those tagged 2 moved as one body. The undoped stacks' and crystalline oxides' values were calculated beforehand in the DFT code, with the same PAW files. A threshold shift is the vacuum step of a blank, which is the same stack with a layer of HfO₂, less this stack's. In trials with Tc alone, at eight cations a cell, no chain of bonds joined the silica to the hafnia in 8 of 11 cells. The shift of such a cell is that of two separate faces with the oxide between them, and not of a bonded gate stack. The blank's layer has as many cations as this one. What HSE06 adds to the blank is taken from a blank with eight. No cell was tested for whether bonds still join the silica to the hafnia.", "check_against_measurements": "At this dose the method failed its check. With La, Al and Y, mean shifts from the blank were 0.165 V off, where predicting no shift gives 0.166, though the three came out in the measured order. From the stack with no layer, which wasn't the check's zero, they were 0.05 V off. The measured values were interpolated or scaled from other doses, and the other elements and quantities are unchecked at this one. No measured shift was compared for Tc. Measured with Y alone, in other stacks: −0.14 V for 0.1 nm of its oxide, and −0.22 V for 0.7 nm (Zheng et al., IEEE Transactions on Electron Devices, 2022).", "limits": "There is no silicon channel, gate metal or fixed charge, and the layer was put at the interface by hand. The potentials have no explicit long-range electrostatics. PET-MAD's energies favour large dipoles more than r²SCAN's do, so it probably exaggerates differences between layers. The slab's free faces can set its gap. The melt's height is fixed by an assumed volume for each oxide, which the added thickness mostly repeats.", "note": "This is one small glass. Its step scatters from glass to glass by 0.6 to 1.2 V, depending on the layer, so only the mean of many is a prediction. A state's shares are as the DFT code divides it among the atoms, and another division would give other shares.", "zero_of_the_shifts": "The blank only adds HfO₂ to HfO₂, which should shift nothing, yet its vacuum step lies 0.21 ± 0.05 V from that of the stack with no layer, for an unknown cause. So the zero of these shifts is unsure by about that much, and those from the blank were mostly more negative than the measured ones.", "threshold_shift_of_all_cells_V": {"mean": -0.266, "standard_error": 0.083, "cells": 114, "mean_from_the_stack_with_no_layer": -0.044}, "left_out_of_the_mean_because": "the gap was under 0.2 eV", "r2SCAN": {"vacuum_step_hafnia_less_silica_eV": -1.801, "slab_gap_eV": 0.019, "highest_filled_state_shares": {"O": 0.97, "Si": 0.03, "Hf": 0.0, "Y": 0.0, "Tc": 0.0}, "lowest_empty_state_shares": {"O": 0.44, "Si": 0.0, "Hf": 0.02, "Y": 0.01, "Tc": 0.53}, "threshold_shift_V": 0.163, "largest_force_left_eV_per_angstrom": 0.444, "dopants": {"Tc": {"effective_coordination_number": 3.88, "oxygen_bond_angstrom": 1.733, "share_of_its_oxygens_on_Si": 0.0, "share_of_its_oxygens_on_Hf": 0.5}, "Y": {"effective_coordination_number": 5.44, "oxygen_bond_angstrom": 2.249, "share_of_its_oxygens_on_Si": 0.17, "share_of_its_oxygens_on_Hf": 0.75}}, "Si_O_Si_bridges": 44, "oxygens_on_one_Si": 8, "O_O_bonds": 0}, "structure_from_the_learned_potentials": {"cell_angstrom": [10.5, 10.5, 29.0], "elements": "O O Si O Si O Si O O O O Si O Si O O Si O O O O O O Si O O O O Si O O O Si Si Si O O Si O O Si O Si O O Si Si O O Si O Si Si O Si Si O O O O O O O O O O O Si O O Si Si O O Hf Hf O O O Hf Hf O O O O Hf Hf O Hf O Hf Hf O O O O O O O Hf Hf O O O O O O O O O Hf Hf O O O Hf Hf O O Hf O Hf O O O O Hf O Hf Hf O Hf Hf O O O O O Hf O Hf O O O Y O O Y O O O Tc O O O O O Tc", "tags": "00001100111011010101000000110000100001011011001110101111010001100100101011122122111212212221211121221111211112211212122221222111222112221212122111111111111111", "positions_angstrom": [[2.664, 7.051, 7.624], [5.564, 3.476, 8.096], [6.219, 0.589, 7.126], [2.446, 10.055, 9.036], [5.277, 4.045, 11.866], [10.465, 10.316, 10.157], [6.163, 3.412, 6.595], [1.375, 8.033, 5.591], [6.57, 9.528, 13.797], [6.72, 6.484, 10.135], [10.146, 7.139, 12.428], [8.824, 4.387, 7.413], [5.05, 5.785, 11.966], [7.397, 2.026, 11.89], [7.292, 1.156, 8.238], [0.736, 5.495, 10.692], [5.41, 6.345, 6.102], [4.129, 7.15, 9.968], [6.736, 7.254, 5.792], [10.308, 0.919, 12.605], [0.376, 8.959, 7.843], [8.032, 5.595, 8.093], [9.531, 3.603, 8.653], [0.558, 3.048, 8.675], [3.46, 4.846, 8.674], [6.916, 9.828, 6.391], [4.963, 7.66, 17.403], [8.57, 1.614, 10.842], [0.179, 8.973, 6.244], [4.008, 6.889, 5.408], [3.392, 2.081, 8.696], [5.607, 4.732, 5.778], [0.963, 4.06, 11.4], [7.649, 8.38, 6.583], [3.836, 6.4, 8.551], [9.908, 4.815, 6.272], [5.872, 1.86, 6.128], [0.395, 6.98, 13.843], [5.21, 6.528, 7.7], [1.119, 8.05, 10.257], [9.798, 2.346, 13.261], [7.77, 8.082, 8.193], [5.454, 7.074, 10.906], [9.238, 7.021, 10.014], [9.162, 8.438, 5.945], [3.307, 0.58, 8.073], [7.939, 6.801, 9.125], [0.219, 8.288, 14.769], [2.222, 4.2, 12.387], [0.934, 4.253, 6.167], [10.189, 3.598, 12.293], [4.21, 3.451, 8.959], [9.459, 0.318, 11.297], [8.353, 9.671, 11.738], [0.982, 9.37, 9.294], [6.776, 9.732, 12.231], [0.987, 2.714, 5.545], [4.472, 3.522, 10.58], [1.383, 4.032, 7.696], [1.86, 5.415, 5.534], [4.829, 0.07, 7.822], [1.145, 3.001, 10.178], [10.348, 5.758, 14.884], [2.594, 0.757, 6.618], [7.766, 3.491, 6.614], [6.316, 0.791, 11.896], [0.278, 0.039, 5.738], [2.464, 6.873, 6.004], [5.844, 8.511, 11.553], [0.528, 1.597, 7.927], [0.084, 6.954, 10.861], [1.073, 1.298, 6.397], [2.745, 4.687, 15.343], [5.068, 3.4, 19.904], [6.086, 4.945, 19.098], [2.525, 8.684, 23.172], [1.055, 8.687, 21.778], [1.952, 6.757, 13.521], [9.025, 8.695, 21.571], [2.527, 1.682, 23.171], [5.786, 8.608, 19.006], [7.756, 3.769, 19.518], [10.113, 4.776, 17.371], [1.379, 10.435, 23.592], [4.514, 6.544, 14.831], [2.526, 5.18, 23.169], [10.443, 3.433, 22.056], [2.307, 1.436, 19.198], [7.78, 5.185, 23.156], [3.824, 6.932, 23.542], [5.189, 6.934, 22.066], [1.126, 1.084, 17.72], [3.823, 10.433, 23.547], [4.672, 1.658, 17.509], [10.146, 6.905, 19.881], [7.453, 6.869, 15.37], [9.026, 1.684, 21.574], [2.006, 2.63, 16.67], [1.058, 5.182, 21.773], [5.187, 10.434, 22.068], [9.364, 5.082, 19.358], [5.074, 10.325, 19.832], [1.241, 0.098, 15.777], [4.896, 4.707, 17.432], [3.772, 8.688, 21.586], [7.804, 5.857, 18.147], [8.279, 0.349, 16.191], [5.571, 6.784, 19.857], [0.862, 9.557, 18.164], [6.301, 8.685, 21.772], [5.19, 3.433, 22.066], [0.792, 4.023, 15.884], [10.295, 3.407, 19.935], [6.303, 1.682, 21.779], [8.176, 2.196, 13.337], [10.444, 6.934, 22.054], [9.602, 8.756, 19.248], [9.076, 6.937, 23.524], [6.633, 10.432, 23.59], [7.778, 8.685, 23.158], [9.029, 5.186, 21.571], [3.821, 6.228, 16.65], [1.379, 3.434, 23.592], [9.074, 10.437, 23.534], [3.775, 1.681, 21.585], [9.88, 0.127, 19.924], [1.099, 8.431, 16.545], [9.74, 7.872, 17.289], [7.781, 1.683, 23.162], [10.441, 10.437, 22.059], [3.823, 3.43, 23.542], [4.206, 1.615, 19.415], [8.916, 1.95, 19.515], [6.303, 5.185, 21.772], [6.634, 3.438, 23.587], [1.382, 6.931, 23.587], [7.681, 8.864, 18.869], [9.074, 3.436, 23.527], [8.897, 6.324, 16.438], [3.775, 5.18, 21.585], [3.372, 5.405, 13.481], [1.057, 1.685, 21.777], [6.635, 6.936, 23.585], [5.899, 9.893, 16.883], [4.195, 2.921, 15.869], [9.888, 1.889, 17.794], [10.422, 2.725, 14.714], [5.878, 8.238, 15.247], [3.681, 1.107, 14.583], [1.997, 6.782, 17.105], [7.204, 1.401, 18.423], [6.815, 0.902, 16.784], [4.7, 3.754, 13.364], [3.144, 8.882, 15.482], [6.401, 2.144, 15.656], [6.766, 3.495, 11.64], [2.174, 9.852, 12.998], [2.554, 10.3, 14.552]]}, "structure_after_r2SCAN": {"cell_angstrom": [10.5, 10.5, 29.0], "elements": "O O Si O Si O Si O O O O Si O Si O O Si O O O O O O Si O O O O Si O O O Si Si Si O O Si O O Si O Si O O Si Si O O Si O Si Si O Si Si O O O O O O O O O O O Si O O Si Si O O Hf Hf O O O Hf Hf O O O O Hf Hf O Hf O Hf Hf O O O O O O O Hf Hf O O O O O O O O O Hf Hf O O O Hf Hf O O Hf O Hf O O O O Hf O Hf Hf O Hf Hf O O O O O Hf O Hf O O O Y O O Y O O O Tc O O O O O Tc", "tags": "00001100111011010101000000110000100001011011001110101111010001100100101011122122111212212221211121221111211112211212122221222111222112221212122111111111111111", "positions_angstrom": [[2.664, 7.051, 7.624], [5.564, 3.476, 8.096], [6.219, 0.589, 7.126], [2.446, 10.055, 9.036], [5.373, 4.061, 11.798], [10.479, 10.249, 10.109], [6.163, 3.412, 6.595], [1.375, 8.033, 5.591], [6.649, 9.658, 13.751], [6.778, 6.545, 10.151], [10.274, 7.03, 12.355], [8.824, 4.387, 7.413], [5.124, 5.78, 11.915], [7.466, 2.042, 11.769], [7.292, 1.156, 8.238], [0.834, 5.436, 10.604], [5.41, 6.345, 6.102], [4.156, 7.159, 9.959], [6.736, 7.254, 5.792], [10.339, 0.843, 12.514], [0.376, 8.959, 7.843], [8.032, 5.595, 8.093], [9.531, 3.603, 8.653], [0.558, 3.048, 8.675], [3.46, 4.846, 8.674], [6.916, 9.828, 6.391], [5.258, 7.684, 17.217], [8.63, 1.587, 10.735], [0.179, 8.973, 6.244], [4.008, 6.889, 5.408], [3.392, 2.081, 8.696], [5.607, 4.732, 5.778], [1.052, 4.02, 11.358], [7.649, 8.38, 6.583], [3.836, 6.4, 8.551], [9.908, 4.815, 6.272], [5.872, 1.86, 6.128], [0.549, 6.732, 13.724], [5.21, 6.528, 7.7], [1.197, 8.004, 10.211], [9.876, 2.281, 13.167], [7.77, 8.082, 8.193], [5.484, 7.1, 10.889], [9.316, 6.982, 9.956], [9.162, 8.438, 5.945], [3.307, 0.58, 8.073], [7.981, 6.807, 9.113], [0.127, 7.835, 14.838], [2.301, 4.198, 12.357], [0.934, 4.253, 6.167], [10.272, 3.548, 12.225], [4.21, 3.451, 8.959], [9.475, 0.275, 11.22], [8.352, 9.646, 11.647], [1.016, 9.331, 9.273], [6.799, 9.783, 12.175], [0.987, 2.714, 5.545], [4.505, 3.517, 10.569], [1.383, 4.032, 7.696], [1.86, 5.415, 5.534], [4.829, 0.07, 7.822], [1.2, 2.949, 10.149], [10.604, 5.411, 14.621], [2.594, 0.757, 6.618], [7.766, 3.491, 6.614], [6.357, 0.832, 11.786], [0.278, 0.039, 5.738], [2.464, 6.873, 6.004], [5.832, 8.533, 11.578], [0.528, 1.597, 7.927], [0.173, 6.887, 10.776], [1.073, 1.298, 6.397], [2.931, 4.637, 15.311], [5.599, 3.488, 19.649], [6.563, 5.07, 18.827], [3.084, 8.812, 22.895], [1.614, 8.815, 21.502], [2.131, 6.821, 13.485], [9.584, 8.823, 21.294], [3.086, 1.81, 22.895], [6.21, 8.722, 18.758], [8.245, 3.875, 19.267], [10.496, 4.927, 17.179], [1.938, 10.563, 23.316], [4.719, 6.506, 14.723], [3.085, 5.308, 22.893], [11.002, 3.561, 21.78], [2.805, 1.512, 18.94], [8.338, 5.314, 22.879], [4.383, 7.061, 23.265], [5.748, 7.062, 21.789], [1.522, 1.014, 17.612], [4.382, 10.561, 23.27], [5.156, 1.645, 17.248], [10.672, 7.035, 19.656], [7.747, 6.836, 15.226], [9.585, 1.812, 21.297], [2.403, 2.414, 16.385], [1.617, 5.311, 21.496], [5.746, 10.562, 21.792], [9.819, 5.26, 19.108], [5.605, 10.468, 19.582], [1.46, -0.002, 15.553], [5.298, 4.721, 17.245], [4.33, 8.816, 21.309], [8.236, 6.007, 17.956], [8.691, 0.39, 15.895], [6.044, 6.896, 19.616], [1.424, 9.49, 17.992], [6.86, 8.814, 21.496], [5.749, 3.561, 21.789], [0.974, 3.744, 15.847], [10.793, 3.568, 19.668], [6.862, 1.81, 21.503], [8.248, 2.198, 13.21], [11.003, 7.063, 21.778], [10.041, 8.862, 19.067], [9.635, 7.066, 23.247], [7.192, 10.56, 23.314], [8.337, 8.814, 22.881], [9.588, 5.314, 21.294], [4.113, 6.197, 16.561], [1.938, 3.562, 23.316], [9.633, 10.565, 23.258], [4.334, 1.809, 21.309], [10.462, 0.334, 19.508], [1.41, 8.427, 16.343], [10.079, 7.987, 17.2], [8.34, 1.811, 22.885], [11.0, 10.565, 21.782], [4.382, 3.558, 23.265], [4.709, 1.726, 19.164], [9.426, 2.154, 19.219], [6.862, 5.314, 21.495], [7.193, 3.566, 23.31], [1.94, 7.06, 23.31], [8.107, 8.984, 18.75], [9.633, 3.564, 23.25], [9.349, 6.458, 16.136], [4.334, 5.308, 21.309], [3.471, 5.373, 13.47], [1.616, 1.814, 21.5], [7.194, 7.064, 23.309], [6.365, 9.876, 16.727], [4.515, 2.886, 15.628], [10.447, 2.205, 17.455], [10.555, 2.55, 14.602], [6.145, 8.166, 15.113], [3.928, 1.09, 14.313], [2.318, 6.85, 16.977], [7.725, 1.543, 18.074], [7.227, 0.924, 16.512], [4.855, 3.75, 13.314], [3.419, 8.893, 15.205], [6.741, 2.114, 15.368], [6.858, 3.523, 11.513], [2.32, 9.814, 12.78], [2.787, 10.299, 14.297]]}, "run_times": ["melt and quench of 2 cells with the learned potential PET-MAD, 64 runs (158 atoms): 2,080 to 5,128 s each on 4 vCPUs (AMD EPYC, Intel Xeon).", "r²SCAN relaxation, 128 runs (158 atoms): 125 to 677 s each on 16 vCPUs (AMD EPYC, Intel Xeon).", "HSE06 single point, 3 runs (158 atoms): 720 to 1,061 s each on 16 vCPUs (AMD EPYC)."]}